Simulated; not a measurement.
{"formula": "Sc2Hf2Zr", "space_group": "Cmcm", "property": "Bader charges", "method": {"name": "r²SCAN, with Bader's analysis of an all-electron density by linearised augmented plane waves (LAPW), on the structure that was relaxed by PAW", "program": "The DFT code, after a first analysis in the DFT code", "known_error": "LAPW is used since a first analysis by PAW showed a very flat density between the atoms. There a small change of the density can create, remove or multiply the electrons outside the atoms, and the DFT code warns that even a small error or strain can change an atom's charge by over 1 e. We give no figure for LAPW's own error, and these values are for one functional, one volume and one k-mesh, and for its default basis. A larger basis can still change or remove a faint maximum."}, "notes": ["Sites are numbered by element in the order of the structure's list, and are given only where an element's atoms differ by 0.05 e or more.", "A Bader charge is not an oxidation state: in a salt it's usually smaller, and in an alloy it also counts how the atoms share the space.", "Our own script averages the atoms' charges, and gives any maximum of the density on a bond between two like atoms of a non-metal or metalloid to those atoms.", "Electrons between the atoms, as in an electride, count as an atom's unless the density has a maximum there.", "The values leave out spin–orbit coupling."], "caution": "The crystal's structure or ground state is in some doubt; see the notes after the results.", "values": {"mean_charges_e": {"Sc": 0.7, "Hf": -0.54, "Zr": -0.33}, "charges_of_unlike_sites_e": {"Sc1": 0.76, "Sc2": 0.64, "Hf1": 0.02, "Hf2": -1.09}, "mean_basin_volumes_Å3": {"Sc": 18.6, "Hf": 27.0, "Zr": 26.5}}, "structure": {"cell": {"a": 4.484, "b": 23.298, "c": 4.505}, "sites": [["Sc", "4c", 0, 0.0539, 0.25], ["Sc", "4c", 0, 0.446, 0.25], ["Hf", "4c", 0, 0.25, 0.25], ["Hf", "4c", 0, 0.6551, 0.25], ["Zr", "4c", 0, 0.8457, 0.25]], "relaxed_in": "r²SCAN", "starting_structure": "a calculated one from the Alexandria database"}, "ground_state": {"method": "r²SCAN", "program": "dft", "energy_above_hull_meV_per_atom": 85, "magnetic_order": "antiferromagnetic", "kind_of_order_is_decided_in_this_method": false}, "notes_on_the_results": {"notes": ["LAPW finds no maxima of the density that belong to no atom, but a small change of the density could create some.", "A run by PAW on the same build, with a cutoff of 700 eV, has no electrons outside the atoms, and the same charges within 0.01 e.", "The LAPW run was spin-polarised, and its cell of 20 atoms ended with an absolute magnetisation of 5.07 μB, for the first analysis's 4.94.", "The remaining notes are on the crystal's structure and ground state.", "The magnetic order is undecided, since the lowest states are too close to rank with confidence. Only some starts reach its moments, and DFT often gives such a metal moments that the real one lacks, so this one's may not be real."]}, "run_times": {"this_property": ["r²SCAN single point with Bader charges, 2 runs (20 atoms, 240 k-points, spin-polarised): 3.5 to 6.4 min each on 16 vCPUs (AMD EPYC).", "r²SCAN all-electron LAPW single point with Bader charges (20 atoms, 240 k-points, spin-polarised): 14 min on 16 vCPUs (Intel Xeon).", "r²SCAN single point with Bader charges (20 atoms, 240 k-points, spin-polarised, 700 eV cutoff): 2.8 min on 16 vCPUs (Intel Xeon).", "Together these used 7.0 vCPU-hours."]}}